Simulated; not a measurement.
{"formula": "SiO2", "space_group": "P6_222", "property": "phonon spectrum", "method": {"name": "harmonic phonons by finite displacements in r²SCAN", "program": "Our DFT code for the forces and phonopy 4.13 for the interpolation, with our own scripts for the force constants and sums", "known_error": "In our tests of r²SCAN, 11 of 136 crystals with a measured structure had an imaginary mode, and in 7 crystals whose lowest mode was at 20i to 73i cm⁻¹, VASP's lay within 9 cm⁻¹ of it."}, "notes": ["The force constants are from frozen waves at 8 distinct wavevectors, on a superlattice that is at least 11 Å across.", "The LO–TO splitting is from Born charges and ε∞ found by perturbation theory in our DFT code with r²SCAN.", "The optical frequencies at Γ are without the shift of the longitudinal modes.", "The zone's boundary is listed only where a wave doubles the cell.", "The dispersion's lines are in the reciprocal axes of the conventional cell, and run from Γ up to the wave that doubles the primitive cell. A point with * is interpolated, which is least sure for the lowest branches, and can make a real mode imaginary. At ζ = 0 the longitudinal modes have their shift for that direction.", "A negative frequency is an imaginary one.", "The remaining notes are on the crystal's structure and ground state.", "A real form can lie above another if it is made at high pressure or temperature. DFT can also misrank two forms, as r²SCAN puts rutile above anatase, and hcp Co above bcc.", "The gap in r²SCAN is typically 20 to 30% too narrow, by our tests."], "caution": "Some of these results are doubtful; see the notes after them.", "structure": {"cell": {"a": 5.06, "c": 5.54}, "sites": [["Si", "3c", 0.5, 0, 0], ["O", "6j", 0.2083, 0.4166, 0.5]], "relaxed_in": "r²SCAN", "starting_structure": "a measured one from the Crystallography Open Database"}, "values": {"has_imaginary_modes": true, "most_imaginary_frequency_cm-1": -73, "most_imaginary_at": "Γ", "highest_frequency_cm-1": 1269, "optical_frequencies_at_gamma_cm-1": [-73, 75, 75, 245, 245, 358, 396, 396, 408, 411, 411, 421, 440, 678, 678, 777, 782, 782, 1101, 1101, 1105, 1125, 1206, 1206], "highest_longitudinal_frequency_at_gamma_cm-1": 1269, "frequencies_at_zone_boundary_cm-1": {"A": [-56, -56, -12, 189, 203, 203, 216, 233, 233, 340, 380, 419, 419, 454, 454, 548, 548, 765, 775, 775, 780, 1092, 1118, 1118, 1171, 1252, 1252], "M": [-54, 31, 142, 150, 201, 226, 262, 283, 303, 318, 351, 424, 433, 438, 439, 459, 634, 685, 777, 785, 803, 1094, 1112, 1120, 1206, 1221, 1247], "L": [-16, 26, 107, 131, 175, 234, 257, 287, 292, 353, 361, 388, 422, 424, 437, 512, 596, 690, 780, 784, 824, 1099, 1106, 1108, 1209, 1218, 1232]}, "dispersion_cm-1": {"(ζ, 0, 0)": {"ζ = 0": [-73, 0, 0, 0, 75, 75, 245, 245, 358, 396, 396, 408, 411, 421, 440, 482, 678, 678, 777, 782, 795, 1101, 1105, 1125, 1206, 1206, 1261], "ζ = 1/4*": [-45, -6, 106, 120, 138, 168, 240, 248, 322, 374, 381, 414, 425, 433, 439, 474, 653, 678, 782, 783, 800, 1097, 1109, 1123, 1206, 1210, 1256], "ζ = 1/2": [-54, 31, 142, 150, 201, 226, 262, 283, 303, 318, 351, 424, 433, 438, 439, 459, 634, 685, 777, 785, 803, 1094, 1112, 1120, 1206, 1221, 1247]}, "(ζ, ζ, 0)": {"ζ = 0": [-73, 0, 0, 0, 75, 75, 245, 245, 358, 396, 396, 408, 411, 421, 440, 482, 678, 678, 777, 782, 795, 1101, 1105, 1125, 1206, 1206, 1261], "ζ = 1/3": [25, 140, 140, 200, 200, 234, 239, 239, 257, 340, 375, 405, 405, 443, 443, 546, 546, 751, 775, 775, 780, 1093, 1115, 1115, 1221, 1229, 1229], "ζ = 1/2": [-54, 31, 142, 150, 201, 226, 262, 283, 303, 318, 351, 424, 433, 438, 439, 459, 634, 685, 777, 785, 803, 1094, 1112, 1120, 1206, 1221, 1247]}, "(0, 0, ζ)": {"ζ = 0": [-73, 0, 0, 0, 75, 75, 245, 245, 358, 396, 396, 408, 411, 411, 440, 512, 678, 678, 777, 782, 782, 1101, 1101, 1125, 1206, 1206, 1269], "ζ = 1/4*": [-69, -36, -14, 98, 134, 164, 207, 266, 301, 369, 385, 406, 434, 437, 443, 519, 606, 740, 776, 778, 781, 1094, 1110, 1123, 1182, 1232, 1265], "ζ = 1/2": [-56, -56, -12, 189, 203, 203, 216, 233, 233, 340, 380, 419, 419, 454, 454, 548, 548, 765, 775, 775, 780, 1092, 1118, 1118, 1171, 1252, 1252]}}, "density_of_states": {"bin_width_cm-1": 100, "percent_of_modes": [7, 10, 11, 12, 15, 5, 3, 10, 3, 0, 3, 9, 10], "percent_imaginary": 2.4}, "mean_frequency_cm-1": null, "zero_point_energy_meV_per_atom": null, "vibrational_entropy_J_per_K_mol_atoms": null, "isochoric_heat_capacity_J_per_K_mol_atoms": null}, "measured": ["Measured on SiO2 (P42/mnm): highest zone-centre phonon 966.2 cm⁻¹ (Raman).", "Measured on SiO2 (rutile (stishovite), P42/mnm): highest zone-centre phonon 967 cm⁻¹ (Raman scattering)."], "ground_state": {"method": "r²SCAN", "program": "our DFT code", "energy_above_hull_meV_per_atom": 10, "magnetic_order": "none"}, "notes_on_the_results": {"notes": ["There are imaginary modes at 6 of the 8 wavevectors that were calculated. The lowest calculated mode is 73i cm⁻¹ at Γ. It has 90% of its kinetic energy on O. O moves furthest. So the crystal would distort at 0 K, unless zero-point motion prevents it. Heat can make such a structure stable, which harmonic phonons can't show.", "The sums over the modes don't count as values, since they need every mode to be real. With every imaginary mode, which is 2.4% of all, taken as a real one of the same size, the sums over the zone give a mean frequency of 560 cm⁻¹, a zero-point energy of 104.1 meV per atom, and at 298 K an entropy of 15.9 and a heat capacity of 14.9 J/(K·mol of atoms). The lowest gap in the spectrum runs from 824 to 1092 cm⁻¹.", "The remaining notes are on the crystal's structure and ground state.", "The crystal lies 10 meV per atom above another structure of this formula, a measured one (COD 9005017) in space group P3_221."]}, "run_times": {"this_property": ["Our DFT code, r²SCAN single point, 7 runs (9 atoms, 144 k-points): 8 to 14 s each on 4 vCPUs (AMD EPYC), summing to 84 s.", "Our DFT code, r²SCAN single point, 42 runs: from 7 s (18 atoms, 72 k-points) to 25 s (54 atoms, 24 k-points) on 16 vCPUs (AMD EPYC), summing to 10 min.", "Our DFT code, r²SCAN DFPT permittivity and Born charges with their ground state (9 atoms, 100 k-points, further k-points of its own for the field's response): 6 s on 4 vCPUs (AMD EPYC 9R45).", "phonopy, phonon spectrum and thermal properties from given force constants (9 atoms): 3 s on 4 vCPUs (AMD EPYC).", "phonopy, phonon density of states from given force constants (9 atoms): 2 s on 4 vCPUs (AMD EPYC).", "phonopy, phonon dispersion from given force constants (9 atoms): 1 s on 4 vCPUs (AMD EPYC).", "Together these used 2.8 vCPU-hours."]}}